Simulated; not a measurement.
{"formula": "Ba2MgAs2", "space_group": "Cmc2_1", "property": "point defect", "of": {"defect": "La on Ba's site", "site": ["Ba", "4a", 0, 0.0422, 0]}, "method": {"name": "HSE06 supercell at one k-point, with the atoms held where r²SCAN+rVV10 left them after a search in PBEsol, and corrected for its size", "program": "VASP 6.6.1, with our DFT code for the band gap and the permittivities, and pydefect 0.10.1 for the correction"}, "notes": ["Charges from +1 to −1 were calculated, in a supercell of 50 atoms whose images lie 12.1 Å apart. There, at one mean-value k-point, away from Γ, VASP relaxed eleven defect structures with PBEsol, and then, with r²SCAN+rVV10, the best at each charge that the defect held. A relaxation stops, often at its first step in the second functional, once it is predicted to gain under 4 meV more in the first or 8 meV in the second, and that gain is counted. One that runs out of steps may have up to 50 meV left. The size correction (after Kumagai and Oba) uses a static permittivity of 15.2 to 15.7 by axis. Of two sites it is on the one that is lowest at a charge of +1, by 0.47 eV in PBEsol. Its other charges were started only there, and on another site its levels may differ.", "Only the nearest neighbours are listed, so longer bonds may be left out.", "A shallow level's depth isn't the hybrid's own, since the model takes its mass and permittivity from the study in r²SCAN.", "The remaining notes are on the crystal's structure and ground state.", "The gap in r²SCAN+rVV10 is typically 20 to 30% too narrow, by our tests."], "caution": "Some of these results are doubtful; see the notes after them.", "structure": {"cell": {"a": 4.58, "b": 17.3, "c": 8.138}, "sites": [["Ba", "4a", 0, 0.0422, 0], ["Ba", "4a", 0, 0.2037, 0.3275], ["Mg", "4a", 0, 0.4072, 0.1411], ["As", "4a", 0, 0.168, 0.7135], ["As", "4a", 0, 0.4437, 0.8031]], "relaxed_in": "r²SCAN+rVV10", "starting_structure": "a calculated one from the Open Quantum Materials Database"}, "values": {"host_band_gap_eV": 1.46, "stable_charges": [1, 0], "transition_levels": [{"charges": "+1/0", "above_valence_band_eV": 1.44, "below_conduction_band_eV": 0.02, "kind": "shallow donor"}]}, "ground_state": {"method": "r²SCAN+rVV10", "program": "our DFT code", "energy_above_hull_meV_per_atom": 0, "magnetic_order": "none"}, "notes_on_the_results": {"notes": ["VASP then ran HSE06 on two of the defect's structures and on the perfect cell, with the atoms held. Those are the states that were stable in r²SCAN or might become so, with any other spin that lay lowest in PBEsol but that neither of the two could hold, and the hybrid hasn't tested any other charge. The valence-band top is the perfect cell's highest level, moved by r²SCAN's step from its k-point to the true top, and the gap of 1.5 eV is HSE06's by our DFT code.", "As the Fermi level rises through the gap, the defect's charge goes from +1 to 0. (+1/0) is shallow: no deeper state of its electron was found, and a hydrogen-like model with a calculated band mass of 0.42 free-electron masses binds it by roughly 0.024 eV. No negative state was found to be stable in the gap.", "Counting from the valence-band top, the study from r²SCAN+rVV10's energies, in the same gap, has (+1/0) shallow, about 0.024 eV from the conduction-band bottom by a hydrogen-like model.", "At a charge of +1, it has 5 As at 3.01 to 3.28 Å, 4 Mg at 3.40 to 3.79 Å and 1 Ba at 3.95 Å, where Ba had 5 As at 3.19 to 3.37 Å, 4 Mg at 3.47 to 3.81 Å and 1 Ba at 3.86 Å.", "In HSE06 some of the charge is in a band at a charge of 0, so that state is left out.", "Where La has a partly filled d or f shell, its levels are less sure, since its structures and spins come from semilocal functionals, and a hybrid too can misplace such a shell. At a charge of −1 the extra electrons spread widely from each of the search's usual starting structures that settled in PBEsol, whose conduction band lies too low. So four distorted starting structures were relaxed again at a k-point where that band lies 0.14 eV higher. None gave a settled structure with those electrons localised in the gap. A DX centre isn't ruled out.", "These further numbers aren't settled. A state at a charge of 0 isn't counted, since some of the charge is in a band. If it is counted, then by HSE06's own states, at +1 and 0, (+1/0) lies 0.14 eV inside the conduction band. The energy of so spread an electron depends on the cell. At its one k-point, the perfect crystal's lowest empty level lies 0.38 eV above the conduction-band bottom, and the electron gains up to 0.08 eV by exchange with itself.", "Another form of this crystal is 2 meV per atom lower, so this one may be unstable to a distortion that this supercell can't hold."], "on_the_method": {"known_error": "Twenty donors' levels were 0.13 eV from measured ones on average, but the eight deeper than 0.1 eV were 0.3 off and the worst 1.2."}}, "run_times": {"this_property": ["Our DFT code, r²SCAN single point, 2 runs (10 atoms): 12 s (36 k-points) and 25 s (144 k-points) on 4 vCPUs (AMD EPYC).", "Our DFT code, r²SCAN single point with band energies, 2 runs (10 atoms, 36 k-points): 18 s (bands at 17 k-points) and 36 s (bands at 62 k-points) on 4 vCPUs (AMD EPYC).", "Our DFT code, HSE06 single point with band energies (10 atoms, 48 k-points, bands at 2 k-points): 2.8 min on 16 vCPUs (AMD EPYC).", "Our DFT code, r²SCAN single point with band energies (10 atoms, 80 k-points, bands at 4 k-points): 18 s on 4 vCPUs (AMD EPYC).", "Our DFT code, r²SCAN DFPT Γ-point phonons, permittivity and Born charges with their ground state (10 atoms, 80 k-points, further k-points of its own for the field's response): 79 s on 16 vCPUs (AMD EPYC).", "pydefect, finite-size charge corrections, 11 runs: 2 to 3 s each on 4 vCPUs, summing to 26 s.", "Its runs, timed or not, include those on the perfect crystal, and the semilocal search for the defect's structures."]}}